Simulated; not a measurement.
{"film": "organosilicate glass (SiCOH) with CH₂ as a quarter of its bridges", "gas": "He", "method": "Plane-wave PAW DFT in VASP 6.6.1, at Γ, in fixed periodic cells with one neutral molecule or atom of the gas. The learned potential PET-MAD-S 1.6, with D3, proposed the sites and paths, and chose the optimiser's steps. Any structure here was then relaxed on r²SCAN+rVV10's own forces, with a cutoff of 400 eV and VASP's standard PAW datasets for most non-metals. Those settings also gave the vibrations, and leave multiple bonds such as N₂'s about 1% too long. Energies are single points at those structures, with more accurate datasets and a cutoff of 600 eV, in r²SCAN+rVV10, rev-vdW-DF2, PBE0-D3(BJ) and r²SCAN. The last lacks long-range dispersion, and any of them may prefer another site or path than the first's. Spin is assumed to be absent. Energies have no zero-point or thermal term, unless they say so.", "cells": "The film is modelled by 5 periodic cells, with no surface, which were chosen from 12 for a low energy and a wide gap. Each was built from chosen groups, with no dangling bond, by Wooten, Winer and Weaire's bond switching on our own rough springs, at a chosen 1.75 g/cm³, so its chemistry is assumed, and a deposited film has more defects. The learned potential PET-MAD-S 1.6 then relaxed each, with or without a brief anneal, and kept whichever of 50 or more local disturbances lowered it, and r²SCAN+rVV10 relaxed it to zero stress. This case tried 5 of them, with their atoms relaxed again in VASP.", "check_against_measurements": "This case has no verdict of its own. r²SCAN+rVV10's medians, with zero-point energy, were compared with measurements by marks that were set beforehand. Plain, melt-quenched amorphous SiO₂ passes, against silica glass. For He, Ne, H₂, O₂, Ar and N₂ the barriers to diffusion are off by 0.11 eV (14%) on average, and the permeabilities, at 200 to 1,000 °C, by a factor of 5. With Kr too, the permeabilities' activation energies are off by 0.16 eV (19%). Ar's barriers are too high, and O₂'s and N₂'s too low. SiO₂ of ordinary density that was built by bond switching is too open: its permeabilities are about 30 times too high, and their activation energies just miss their mark of 25%. A looser set of four barriers to diffusion, whose real films may differ from these cells, is off by 44%, and misses its mark of 35%. He's in amorphous ZrSiO₄ is within 1%, and water's is too low by under 10% in SiO₂ and by about a quarter in porous SiCOH, but H₂'s in hydrogenated carbon is six times too high. Against membranes that probably have pores or defects, with no mark, the activation energies of He and H₂ in SiC:H are six to eight times too high, and in the most methylated SiCOH, He's is about 20% too high and CO₂'s a third of the measured one. So a deposited film may pass a gas far more easily than these cells do.", "known_errors": "These are of the barrier to permeation in r²SCAN+rVV10, with percentages of the values' mean size. A case's cells scatter by 0.42 eV (37%) on average, as a standard deviation, so a median of five is itself rough. In cells of 22 films, nearly all of light elements, eight k-points or single points in a second code (our DFT code) each moved it by under 0.01 eV (under 1%) on average. Relaxing at the final settings moved it by 0.02 eV (1%), mostly through one cell that fell by a fifth. In the learned potential, eight copies of the cell with one molecule lowered it by 0.04 eV (3%) on average, and by up to 0.12 eV, in the 20 that converged. A harder search from another seed gave the same value, to 0.03 eV, in 24 of 28 cells, a lower one in two, a higher one in one, and no path in one. ", "film_alone": {"atoms_in_a_cell": {"Si": 32, "C": 16, "O": 48, "H": 32}, "density_g_per_cm3": 1.84, "median_gap_at_Γ_eV": {"r²SCAN+rVV10": 5.43, "rev-vdW-DF2": 4.61, "PBE0-D3(BJ)": 7.08, "r²SCAN": 5.59}}, "definitions": "A cell's path is the lowest that was found on which the gas can go on without end, in any one direction, through the periodic film. A window is a narrow place between two voids, and a top is a maximum of the energy along a path. The barrier to permeation is the highest top's energy minus the free gas's, and is negative where the whole path lies below that. The barrier to diffusion is that top's energy minus the cell's lowest site's, for a gas that has come to equilibrium among the sites. The gas has to stay whole, with no new covalent bond, though it may bind to a metal's ion, and H₂O, NH₃, HF and H₂ to any cation. Nothing here includes pinholes, cracks, grain boundaries, pores wider than a cell or transport after a reaction, any of which can carry far more in a real film. The potential searched the windows, dropping any hop in which the gas reacts, and it alone shows that a path joins up. DFT converged those of its tops that could be the highest, and their rivals, and then relaxed to both sides of the highest. A ring is a loop of the film's bonds at that top. The gas is followed in straight lines from the top to the minima on both sides, and may cross the smallest ring well before or after the top, which counts only if that ring is still whole. A larger ring is also named if one was found around the gas at the top. A top's lowest vibration is taken for the one along the path, and is left out. The gas's vibrations are harmonic, with the film held. One whose force constant is negative or under 0.05 eV/Å² is listed as soft, and is raised to that wherever it's used. The film's strain energy is that of its atoms as they stand, with the gas taken away, minus the relaxed film's. Two of the film's atoms count as bonded up to 0.33 Å beyond their covalent radii's sum, but not a metal to a metal, Si or Ge, nor two cations that only share an edge. A bond is listed as broken or made only if their distance also changes by more than 0.5 Å.", "cells_with_a_value": 5, "median_barrier_to_permeation_eV": {"r²SCAN+rVV10": 0.19, "rev-vdW-DF2": 0.23, "PBE0-D3(BJ)": 0.19, "r²SCAN": 0.24}, "methods_with_dispersion_agree_on_that": {"on_the_sign": true, "spread_eV": 0.04, "as_a_percent_of_r²SCAN+rVV10's": 21}, "median_barrier_to_diffusion_eV": {"r²SCAN+rVV10": 0.23, "rev-vdW-DF2": 0.27, "PBE0-D3(BJ)": 0.24, "r²SCAN": 0.24}, "r²SCAN+rVV10's_medians_with_the_gas's_zero-point_energy_eV": {"permeation": 0.23, "diffusion": 0.24}, "rough_permeability": {"about": "By transition-state theory at each cell's highest top alone: (kT/h) × (q_top/q_gas) × exp(−E/kT) × L²/(3V) ÷ RT. E is the barrier to permeation with no zero-point energy, L the path's repeat and V the cell's volume. q_top is the partition function of the gas's vibrations there, less the lowest, and q_gas the free ideal gas's in a unit volume, both from the bottoms of their wells. Every method takes r²SCAN+rVV10's vibrations. For a dilute gas, the flux through a film is this times the difference in pressure, divided by the thickness. It leaves out other paths and tops, tunnelling, the film's own motion and any change in the film on heating. It's therefore uncertain by a power of ten at best, and by many where the barrier is high, the film is cold or the cells differ.", "median_log10_of_mol_per_m_s_Pa": {"25 °C": {"r²SCAN+rVV10": -16.2, "rev-vdW-DF2": -16.8, "PBE0-D3(BJ)": -16.2, "r²SCAN": -17.0}, "200 °C": {"r²SCAN+rVV10": -14.9, "rev-vdW-DF2": -15.2, "PBE0-D3(BJ)": -14.8, "r²SCAN": -15.4}, "400 °C": {"r²SCAN+rVV10": -14.2, "rev-vdW-DF2": -14.4, "PBE0-D3(BJ)": -14.1, "r²SCAN": -14.5}}, "r²SCAN+rVV10's_in_each_cell": {"25 °C": [-16.9, -16.2, -14.3, -14.7, -19.4], "200 °C": [-15.5, -14.9, -13.7, -14.1, -17.1], "400 °C": [-14.8, -14.2, -13.4, -13.7, -15.9]}}, "by_cell": {"cell 1": {"search": "The potential tried 73 windows and relaxed 28 hops among 32 sites, in 7,290 force calls. The path repeats after 12.2 Å. DFT was run at 2 of its 4 tops, and at 1 of rival paths.", "highest_top": {"energy_above_the_free_gas_eV": {"r²SCAN+rVV10": 0.2, "rev-vdW-DF2": 0.24, "PBE0-D3(BJ)": 0.2, "r²SCAN": 0.24}, "r²SCAN+rVV10": {"it_is": "a converged saddle", "zero-point_energy_above_the_free_gas's_eV": 0.04, "gas's_wavenumbers_per_cm": [260, 430], "nearest_contacts_Å": "He···H 2.20, He···O 2.38, He···H 2.53, He···O 2.54, He···O 2.55, He···C 2.56", "gas's_Bader_charge": -0.02, "from_its_centre_to_the_untouched_film's_nearest_atom_Å": 2.17, "film's_largest_move_Å": "H 0.22", "film's_strain_energy_eV": 0.04, "film's_bonds_changed": "none", "film's_atoms_within_4_Å_of_that_centre": "H -0.17 -1.20 1.83; O 1.59 -0.15 -1.77; H -0.04 0.41 2.50; O -2.15 1.25 0.50; O -0.78 0.94 -2.24; C -0.71 -0.46 2.42; O 2.40 -1.22 0.56; Si -2.30 0.02 1.59; Si 0.80 0.94 -2.71; Si 2.82 -0.80 -0.97; H -2.32 -2.26 0.77; O -2.75 -0.85 -1.90; C -3.10 -1.48 0.83; H 0.97 3.03 -1.56; Si -2.19 0.37 -2.79; C 1.56 2.60 -2.39; Si -2.82 2.73 0.43"}}, "barrier_to_diffusion_eV": {"r²SCAN+rVV10": 0.23, "rev-vdW-DF2": 0.28, "PBE0-D3(BJ)": 0.24, "r²SCAN": 0.25}, "the_step_across_that_top_in_r²SCAN+rVV10": {"gas's_move_Å": 5.9, "film's_largest_move_Å": 0.0, "smallest_ring_found_that_the_gas_passes_through": "Si₈C₂O₆", "top_above_the_minima_on_its_two_sides,_at_the_relaxations'_settings_eV": [0.23, 0.23]}}, "cell 2": {"search": "The potential tried 74 windows and relaxed 34 hops among 24 sites, in 9,316 force calls. The path repeats after 16.3 Å. DFT was run at 1 of its 6 tops, and at 3 of rival paths.", "highest_top": {"energy_above_the_free_gas_eV": {"r²SCAN+rVV10": 0.19, "rev-vdW-DF2": 0.23, "PBE0-D3(BJ)": 0.19, "r²SCAN": 0.24}, "r²SCAN+rVV10": {"it_is": "a converged saddle", "zero-point_energy_above_the_free_gas's_eV": 0.03, "gas's_wavenumbers_per_cm": [160, 350], "nearest_contacts_Å": "He···H 2.13, He···O 2.59, He···H 2.59, He···O 2.61, He···C 2.71, He···O 2.79", "gas's_Bader_charge": -0.02, "from_its_centre_to_the_untouched_film's_nearest_atom_Å": 1.22, "film's_largest_move_Å": "H 1.05", "film's_strain_energy_eV": 0.13, "film's_bonds_changed": "none", "film's_atoms_within_4_Å_of_that_centre": "H 1.92 -0.85 0.36; O -2.59 0.18 0.03; H 0.99 2.38 0.24; O -1.17 1.49 -1.80; C 2.47 -0.24 1.09; O -1.60 -2.20 0.64; Si -2.44 0.49 -1.56; H -1.18 -1.42 -2.37; Si 1.48 -0.17 2.65; O 0.40 -1.39 2.76; O 0.69 1.24 2.83; Si -2.98 -1.28 0.66; C 2.01 2.70 -0.02; H 0.60 -3.00 -1.54; Si 3.21 1.26 0.24; C -2.22 -1.07 -2.49; H 3.36 -0.83 1.36; Si -0.40 2.02 -3.12; H 3.24 0.29 -2.01; O 1.07 2.52 -2.70"}}, "barrier_to_diffusion_eV": {"r²SCAN+rVV10": 0.23, "rev-vdW-DF2": 0.27, "PBE0-D3(BJ)": 0.24, "r²SCAN": 0.24}, "the_step_across_that_top_in_r²SCAN+rVV10": {"gas's_move_Å": 7.6, "film's_largest_move_Å": 0.0, "smallest_ring_found_that_the_gas_passes_through": "Si₈C₂O₆", "top_above_the_minima_on_its_two_sides,_at_the_relaxations'_settings_eV": [0.23, 0.24]}}, "cell 3": {"search": "The potential tried 74 windows and relaxed 34 hops among 33 sites, in 5,735 force calls. The path repeats after 12.0 Å. DFT was run at 5 of its 6 tops, and at 4 of rival paths.", "highest_top": {"energy_above_the_free_gas_eV": {"r²SCAN+rVV10": 0.07, "rev-vdW-DF2": 0.08, "PBE0-D3(BJ)": 0.05, "r²SCAN": 0.11}, "r²SCAN+rVV10": {"it_is": "a converged saddle", "zero-point_energy_above_the_free_gas's_eV": 0.03, "gas's_wavenumbers_per_cm": [120, 310], "nearest_contacts_Å": "He···H 2.03, He···H 2.55, He···O 2.61, He···O 2.63, He···C 3.05, He···Si 3.10", "gas's_Bader_charge": -0.01, "from_its_centre_to_the_untouched_film's_nearest_atom_Å": 1.88, "film's_largest_move_Å": "H 0.22", "film's_strain_energy_eV": 0.01, "film's_bonds_changed": "none", "film's_atoms_within_4_Å_of_that_centre": "H 1.92 0.09 0.66; H -0.44 -2.32 0.94; O -2.01 1.52 -0.69; O -2.17 -1.13 -0.94; C 2.98 0.30 0.54; Si -2.69 0.30 -1.50; H -2.85 -0.83 1.24; C -0.86 -3.22 0.46; Si -1.69 -2.68 -1.11; O -0.15 3.36 -0.96; H 2.36 -2.49 -1.06; Si -1.71 3.12 -0.72; Si 3.29 1.36 -0.96; O 2.37 2.70 -0.93; H 3.32 0.82 1.45; O 2.92 0.40 -2.26; O -0.74 -2.79 -2.43; H 0.01 -3.84 0.18; O -2.31 0.43 -3.06"}}, "barrier_to_diffusion_eV": {"r²SCAN+rVV10": 0.1, "rev-vdW-DF2": 0.11, "PBE0-D3(BJ)": 0.08, "r²SCAN": 0.09}, "the_step_across_that_top_in_r²SCAN+rVV10": {"gas's_move_Å": 4.6, "film's_largest_move_Å": 0.1, "smallest_ring_found_that_the_gas_passes_through": "Si₉C₂O₇", "top_above_the_minima_on_its_two_sides,_at_the_relaxations'_settings_eV": [0.11, 0.09]}}, "cell 4": {"search": "The potential tried 74 windows and relaxed 37 hops among 34 sites, in 5,763 force calls. The path repeats after 11.8 Å. DFT was run at 6 of its 6 tops, and at 8 of rival paths.", "highest_top": {"energy_above_the_free_gas_eV": {"r²SCAN+rVV10": 0.08, "rev-vdW-DF2": 0.1, "PBE0-D3(BJ)": 0.08, "r²SCAN": 0.12}, "r²SCAN+rVV10": {"it_is": "a converged saddle", "zero-point_energy_above_the_free_gas's_eV": 0.03, "gas's_wavenumbers_per_cm": [240, 300], "nearest_contacts_Å": "He···O 2.52, He···O 2.60, He···O 2.60, He···O 2.68, He···O 2.81, He···Si 2.87", "gas's_Bader_charge": -0.01, "from_its_centre_to_the_untouched_film's_nearest_atom_Å": 2.46, "film's_largest_move_Å": "O 0.07", "film's_strain_energy_eV": 0.01, "film's_bonds_changed": "none", "film's_atoms_within_4_Å_of_that_centre": "O 1.08 2.26 -0.23; O 0.78 -1.32 2.09; O -1.07 -2.24 -0.77; O -2.13 0.04 -1.64; O 1.28 1.28 2.15; Si -1.45 -1.37 -2.06; O -0.12 -1.12 -2.97; O -0.65 2.13 -2.26; Si 1.66 -0.15 2.77; Si 2.04 2.27 1.08; Si 0.42 3.08 -1.45; Si -2.18 1.59 -2.16; Si -0.30 -3.61 -0.37; H 3.65 0.91 -0.10; Si 0.58 -2.89 2.44; O -0.22 -3.63 1.25; O 1.18 -3.59 -1.05; H -3.62 -0.94 1.40"}}, "barrier_to_diffusion_eV": {"r²SCAN+rVV10": 0.11, "rev-vdW-DF2": 0.15, "PBE0-D3(BJ)": 0.12, "r²SCAN": 0.12}, "the_step_across_that_top_in_r²SCAN+rVV10": {"gas's_move_Å": 4.5, "film's_largest_move_Å": 0.1, "smallest_ring_found_that_the_gas_passes_through": "Si₇O₇", "top_above_the_minima_on_its_two_sides,_at_the_relaxations'_settings_eV": [0.1, 0.11]}}, "cell 5": {"search": "The potential tried 74 windows and relaxed 29 hops among 33 sites, in 10,097 force calls. The path repeats after 12.0 Å. DFT was run at 1 of its 6 tops, and at 1 of rival paths.", "highest_top": {"energy_above_the_free_gas_eV": {"r²SCAN+rVV10": 0.34, "rev-vdW-DF2": 0.43, "PBE0-D3(BJ)": 0.32, "r²SCAN": 0.38}, "r²SCAN+rVV10": {"it_is": "a converged saddle", "zero-point_energy_above_the_free_gas's_eV": 0.05, "gas's_wavenumbers_per_cm": [230, 510], "nearest_contacts_Å": "He···O 2.25, He···H 2.25, He···O 2.26, He···O 2.56, He···O 2.75, He···C 2.93", "gas's_Bader_charge": -0.02, "from_its_centre_to_the_untouched_film's_nearest_atom_Å": 2.03, "film's_largest_move_Å": "O 0.25", "film's_strain_energy_eV": 0.1, "film's_bonds_changed": "none", "film's_atoms_within_4_Å_of_that_centre": "O -0.70 0.82 1.98; H -1.90 0.79 -0.92; O 0.56 -0.60 -2.11; O 1.39 -0.78 2.01; O 2.08 -1.77 -0.32; C -2.25 0.33 -1.85; Si 0.46 0.17 2.92; Si -0.77 -0.07 -2.87; Si 2.61 -1.02 0.99; Si 1.68 -1.72 -1.88; H -2.74 -0.61 -1.54; H 1.30 2.90 -0.55; O 3.30 0.39 0.56; Si -2.09 1.62 2.18; O -3.10 1.20 0.97; O -0.28 1.28 -3.58; O 1.03 -3.15 -2.22"}}, "barrier_to_diffusion_eV": {"r²SCAN+rVV10": 0.38, "rev-vdW-DF2": 0.48, "PBE0-D3(BJ)": 0.37, "r²SCAN": 0.39}, "the_step_across_that_top_in_r²SCAN+rVV10": {"gas's_move_Å": 4.4, "film's_largest_move_Å": 0.4, "smallest_ring_found_that_the_gas_passes_through": "Si₇CO₆", "top_above_the_minima_on_its_two_sides,_at_the_relaxations'_settings_eV": [0.38, 0.28]}}}, "run_times": ["r²SCAN+rVV10 relaxation and vibrations of the free gas, in VASP (1 atoms): 45 s on 16 vCPUs (AMD EPYC).", "single points in r²SCAN+rVV10, then rev-vdW-DF2, then r²SCAN, then PBE0-D3(BJ), in VASP, 16 runs (1 to 129 atoms): 185 to 1,650 s each on 16 vCPUs (AMD EPYC, Intel Xeon).", "r²SCAN+rVV10 relaxation of the film alone, in VASP, 6 runs (128 atoms): 177 to 333 s each on 16 vCPUs (AMD EPYC, Intel Xeon).", "the search for sites and paths with the learned potential PET-MAD-S 1.6, 5 runs (129 atoms): 1,091 to 2,018 s each on 16 vCPUs (AMD EPYC, Intel Xeon).", "r²SCAN+rVV10 relaxation of the gas at a site, in VASP, 20 runs (129 atoms): 154 to 1,344 s each on 16 vCPUs (AMD EPYC, Intel Xeon).", "r²SCAN+rVV10 search for the saddle at a top, in VASP, 32 runs (129 atoms): 286 to 1,657 s each on 16 vCPUs (AMD EPYC, Intel Xeon).", "r²SCAN+rVV10 relaxations from both sides of the highest top, in VASP, 5 runs (129 atoms): 707 to 2,730 s each on 16 vCPUs (AMD EPYC, Intel Xeon).", "single points in r²SCAN+rVV10, in VASP, 10 runs (128 atoms): 228 to 506 s each on 16 vCPUs (AMD EPYC, Intel Xeon).", "r²SCAN+rVV10 vibrations of the gas in the held film, in VASP, 10 runs (129 atoms): 298 to 590 s each on 16 vCPUs (AMD EPYC)."]}